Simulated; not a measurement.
{"formula": "CsHgPd2F8", "space_group": "P-1", "property": "band gap", "method": {"name": "HSE06, without phonons or spin–orbit coupling", "program": "dft", "known_error": "We have no test on such magnets, and in our tests on 44 magnetic insulators of 3d metals HSE06 missed the measured gap by 0.7 eV on average."}, "notes": ["The least direct gap is taken within one spin.", "Spin–orbit coupling, which is left out, may change this gap.", "Coordinates of k are in the reciprocal axes of the conventional cell.", "The remaining notes are on the crystal's structure and ground state.", "r²SCAN can choose the wrong magnetic order, or give one to a crystal that really has none."], "caution": "The crystal's structure or ground state is in some doubt; see the notes after the results.", "values": {"band_gap_eV": 0.73, "gap_type": "indirect", "valence_top_at": "zone-boundary point k = (0, 0.5, −0.5)", "conduction_bottom_at": "zone-boundary point k = (0.5, 0, 0.5)", "least_direct_gap_eV": 0.79, "least_direct_gap_at": "zone-boundary point k = (0, 0.5, −0.5)", "band_gap_with_spin_orbit_eV": null, "sizes_of_the_largest_moments_within_atomic_spheres_μB": {"Pd": 0.3}}, "structure": {"cell": {"a": 4.445, "b": 5.182, "c": 9.328, "alpha": 94.08, "beta": 89.21, "gamma": 97.79}, "sites": [["Cs", "1a", 0, 0, 0], ["Hg", "1b", 0, 0, 0.5], ["Pd", "2i", 0.4878, 0.5086, 0.3045], ["F", "2i", 0.111, 0.2656, 0.3188], ["F", "2i", 0.1382, 0.2467, 0.7119], ["F", "2i", 0.4047, 0.7182, 0.4824], ["F", "2i", 0.4343, 0.6701, 0.8762]], "relaxed_in": "r²SCAN", "starting_structure": "a calculated one from the Alexandria database"}, "ground_state": {"method": "r²SCAN", "program": "dft", "energy_above_hull_meV_per_atom": 89, "band_gap_eV": 0.31, "band_gap_with_spin_orbit_eV": 0.28, "magnetic_order": "ferromagnetic", "kind_of_order_is_decided_in_this_method": false}, "notes_on_the_results": {"notes": ["Both edges belong to the minority spin.", "HSE06 with spin–orbit coupling isn't set up here for magnets. The change that the coupling makes in r²SCAN would leave a gap of 0.71 eV, but what it does to this partly filled shell there needn't hold in HSE06.", "The remaining notes are on the crystal's structure and ground state.", "The magnetic order is undecided, since the lowest states are too close to rank with confidence.", "The gap depends on the order: in r²SCAN and on the same k-points, another state, with opposed spins and no net moment, has a gap that is 0.08 eV wider."]}, "run_times": {"this_property": ["HSE06 single point with band energies, 2 runs (12 atoms, 32 k-points, bands at 4 k-points, spin-polarised): 48 to 52 s each on 16 vCPUs (Intel Xeon).", "PBEsol+U single point, 2 runs (12 atoms, 18 k-points, spin-polarised): 9 to 10 s each on 4 vCPUs (Intel Xeon).", "PBEsol+U search for the lowest filling of the orbitals (12 atoms, 18 k-points, spin-polarised, light settings): 55 s on 4 vCPUs (Intel Xeon).", "Together these used 32 vCPU-minutes."]}}